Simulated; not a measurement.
{"formula": "Ag3AsS4", "space_group": "I-42m", "property": "surface energy and band edges", "of": {"face": "(1 1 2)", "terminations": ["S, with Ag3As at 2.20 Å beneath it as cut", "3 S, with Ag3As at 0.73 Å beneath it as cut"]}, "method": {"name": "r²SCAN on a slab", "program": "dft"}, "notes": ["The cut breaks 10.8 Ag–S (2.53 to 2.59 Å) bonds per nm², for the two new faces together.", "The slab's two sides differ, so its energy and stress are their means, and any pair of numbers is in the order of the terminations.", "The slab is bare and stoichiometric. A learned potential (PET-OMat) chose its cut and starting positions, from which r²SCAN relaxed it, with its middle held.", "The remaining notes are on the crystal's structure and ground state.", "r²SCAN puts Cu's and Ag's filled d levels too high, so such a compound's gap is typically 0.6 to 1.1 eV too narrow, and can close."], "caution": "Some of these results are doubtful; see the notes after them.", "values": {"mean_surface_energy_J_per_m2": null, "ionisation_energy_eV": null, "electron_affinity_eV": null}, "structure": {"cell": {"a": 5.726, "c": 11.098}, "sites": [["Ag", "2a", 0, 0, 0], ["Ag", "4d", 0, 0.5, 0.25], ["As", "2b", 0, 0, 0.5], ["S", "8i", 0.222, 0.222, 0.3851]], "relaxed_in": "r²SCAN", "starting_structure": "a calculated one from the Open Quantum Materials Database", "slab": {"atoms": 48, "thickness_A": 19.6, "surface_cell": {"a": 6.87, "b": 8.1, "gamma": 90.0}}}, "ground_state": {"method": "r²SCAN", "program": "dft", "energy_above_hull_meV_per_atom": 10, "magnetic_order": "none"}, "notes_on_the_results": {"notes": ["More than 3.5 Å below the face, neighbouring atoms move 0.8 Å against each other as the slab relaxes, so it may no longer be a piece of this crystal. So its figures are unreliable, and none is given as a value.", "The remaining notes are on the crystal's structure and ground state.", "The crystal lies 10 meV per atom above another structure of this formula, a measured one (COD 1509825) in space group Pmn2_1."], "on_the_method": {"known_error": "None applies, since it gives no value."}}, "run_times": {"this_property": ["The learned potential PET-OMat, first guess at the structure, which DFT may not use (8 atoms): 9 s on 4 vCPUs (AMD EPYC).", "The learned potential PET-OMat, screening and relaxations of candidate slabs, 3 runs (at most 128 atoms): from 74 s (1 face) to 6.2 min (13 faces) on 16 vCPUs (AMD EPYC), summing to 8.9 min.", "r²SCAN relaxation in a fixed cell, 5 runs (cell with vacuum): from 15 s (24 atoms, 16 k-points, 4 steps) to 71 s (48 atoms, 12 k-points, 9 steps) on 16 vCPUs (AMD EPYC), summing to 3.6 min.", "r²SCAN single point, 6 runs: from 17 s (24 atoms, 9 k-points, cell with vacuum) to 57 s (16 atoms, 132 k-points) on 4 vCPUs (AMD EPYC), summing to 3.5 min.", "r²SCAN single point, 8 runs: from 19 s (32 atoms, 25 k-points, cell with vacuum) to 5.3 min (96 atoms, 28 k-points, cell with vacuum) on 16 vCPUs, summing to 12 min.", "r²SCAN single point with band energies, 2 runs (cell with vacuum): 47 s (32 atoms, 25 k-points, bands at 28 k-points) and 79 s (48 atoms, 20 k-points, bands at 16 k-points) on 16 vCPUs.", "r²SCAN single point with band energies, 2 runs (8 atoms, bands at 1 k-point): 7 s (75 k-points) and 10 s (5×5×5 k-mesh) on 4 vCPUs (AMD EPYC).", "HSE06 single point with band energies (8 atoms, 75 k-points, bands at 3 k-points): 29 s on 16 vCPUs (Intel Xeon).", "HSE06 single point (24 atoms, 9 k-points, cell with vacuum): 43 s on 16 vCPUs (AMD EPYC).", "Together these used 7.6 vCPU-hours.", "These runs were for 4 cuts of its faces together."]}}